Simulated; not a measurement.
{"formula": "KCa4(BO3)3", "space_group": "Ama2", "property": "point defect", "of": {"defect": "La on Ca's site", "site": ["Ca", "4a", 0, 0, 0.469]}, "method": {"name": "r²SCAN supercell at one k-point, searched from several starting structures in PBEsol, corrected for its size, and set against HSE06's band edges", "program": "VASP 6.6.1, with our DFT code for the band edges and the permittivity, and pydefect 0.10.1 for the correction"}, "notes": ["Where La has a partly filled d or f shell, its levels are less sure, since r²SCAN misplaces such a shell.", "The remaining notes are on the crystal's structure and ground state.", "The gap in r²SCAN is typically 20 to 30% too narrow, by our tests."], "caution": "Some of these results are doubtful; see the notes after them.", "structure": {"cell": {"a": 10.602, "b": 11.477, "c": 6.508}, "sites": [["K", "4b", 0.25, 0.0812, 0.0005], ["Ca", "4a", 0, 0, 0.469], ["Ca", "4b", 0.25, 0.3468, 0.2413], ["Ca", "8c", 0.0288, 0.2866, 0.6102], ["B", "4a", 0, 0, 0.8963], ["B", "4b", 0.25, 0.1211, 0.4438], ["B", "4b", 0.25, 0.3267, 0.8184], ["O", "4a", 0, 0, 0.1063], ["O", "4b", 0.25, 0.0342, 0.586], ["O", "4b", 0.25, 0.3523, 0.6134], ["O", "8c", 0.0264, 0.3983, 0.2909], ["O", "8c", 0.1376, 0.1657, 0.3636], ["O", "8c", 0.1379, 0.3087, 0.924]], "relaxed_in": "r²SCAN", "starting_structure": "a measured one from the Crystallography Open Database"}, "values": {"host_band_gap_eV": 6.49, "stable_charges": [1, 0], "further_charges_may_be_stable": true, "transition_levels": [{"charges": "+1/0", "above_valence_band_eV": null, "below_conduction_band_eV": null}], "formation_energy_with_fermi_level_at_valence_band_top_eV": {"+1": -3.95, "0": null}, "formation_energy_with_fermi_level_in_mid_gap_eV": -0.71, "growth_for_these_energies": {"favours_the_defect": "most", "chemical_potentials_from_elements_at_0_K_eV": {"La": -1.99, "Ca": -1.69}, "in_equilibrium_with": ["solid LaB₆ from the Materials Project", "solid La₂O₃ from the Materials Project", "solid La₂₆O₂₇(BO₃)₈ from the Materials Project", "solid K₂La₂O(BO₃)₂ from the Materials Project"]}, "unpaired_electrons": {"+1": 0, "0": 1}}, "ground_state": {"method": "r²SCAN", "program": "our DFT code", "energy_above_hull_meV_per_atom": 0, "magnetic_order": "none"}, "notes_on_the_results": {"notes": ["Charges from +1 to −1 were calculated, in a supercell of 102 atoms whose images lie 10.6 Å apart. There, at one mean-value k-point, away from Γ, VASP relaxed 13 defect structures with PBEsol, and then, with r²SCAN, the best at each charge that the defect held. A relaxation stops, often at its first step in the second functional, once it is predicted to gain under 4 meV more in the first or 8 meV in the second, and that gain is counted. One that runs out of steps may have up to 50 meV left. The size correction (after Kumagai and Oba) uses a static permittivity of 9 to 25 by axis. Of three sites it is on the one that is lowest at a charge of +1, by 0.39 and 0.49 eV in PBEsol. Its other charges were started only there, and on another site its levels may differ.", "Aligned by the mean electrostatic potential, HSE06's valence-band top lies 0.81 eV below r²SCAN's, and its conduction-band bottom 0.26 eV above r²SCAN's, whose gap is 5.42 eV with the supercell's settings. Unless it is said below, a deep level stays put while those edges move, so its depth changes by that edge's shift.", "The charges' crossing (+1/−1) lies 5.66 eV above the valence-band top.", "At a charge of +1, it has 9 O at 2.36 to 2.68 Å and 1 B at 2.87 Å, where Ca had 9 O at 2.36 to 2.79 Å and 1 B at 2.78 Å. At a charge of −1, it has 9 O at 2.40 to 2.84 Å and 2 B at 2.71 to 2.89 Å, where Ca had 9 O at 2.36 to 2.79 Å and 1 B at 2.78 Å, and one B atom has moved 0.7 Å off its site. At a charge of 0 the defect has the localised electron. 98% of its orbital is on one La. The La's 9 bonds to O, of 2.36 to 2.68 Å, lengthen by between 0.07 and 0.15 Å.", "The following capture's numbers are only for information, and aren't settled, since the energy of one of its two charges isn't. At a charge of 0 the defect can capture a hole from the valence-band top, which frees 5.20 eV. The atoms then move, by 1.8 amu^½ Å in mass-weighted distance, and give 1.15 eV to phonons, so the emission peaks at 4.05 eV. Of that relaxation, 0.48 eV is the correction for the cell's size, mostly for the ions' polarisation beyond it. The motion and its forces are only those within the cell. By the forces that set off that motion, the phonons' mean energy is 74 meV, and so the Huang–Rhys factor is 16. That makes the band 0.68 eV wide at half its height in the cold, and 0.73 eV at 300 K. The two states' parabolas cross 3.6 eV up, which is the classical barrier to capture without light. Any error in HSE06's gap passes into these energies.", "At a charge of 0 the electron settles on La, whose empty 4f levels r²SCAN puts too low, so that charge's energy and levels aren't settled. Whether a charge more negative than 0 is stable isn't known, since that turns on an energy that this method can't give.", "These numbers aren't settled, and are only for information. With the Fermi level at the valence-band top, the formation energy came out at 1.25 eV at a charge of 0 and 7.37 eV at −1. A localised carrier's energy is from an orbital of the distorted cell without it, and moves with its band edge from r²SCAN to HSE06. Counted from the valence-band top, the runs put the level (+1/0) at 5.20 eV and the level (0/−1) at 6.12 eV.", "O₂ is taken as no richer than at 1000 K and 1 bar, and all else is at 0 K. With the Fermi level less than 3.95 eV above the valence-band top its energy is below zero, so it would form until it had pushed the Fermi level back.", "Only the nearest neighbours are listed, so longer bonds may be left out. HSE06 often makes so wide a gap too narrow, by a few tenths of an eV or, in the widest, by over 2 eV, so levels may lie further from one edge or both than is given, and one just inside the true gap may be missed. The edges' error also passes into the formation energies of charged states, and of those with a shallow or localised carrier."], "on_the_method": {"known_error": "Twenty donors' levels were 0.15 eV from measured ones on average, but the seven deeper than 0.1 eV were 0.4 off and the worst 1.4; formation energies were 0.5 eV off for Schottky and Frenkel pairs, nearly all in halides, and a like calculation of neutral oxygen vacancies was 0.8 eV off."}}, "run_times": {"this_property": ["Our DFT code, r²SCAN single point (34 atoms, 24 k-points): 20 s on 4 vCPUs (AMD EPYC).", "Our DFT code, HSE06 single point with band energies (34 atoms, 18 k-points, bands at 3 k-points): 2.5 min on 16 vCPUs (AMD EPYC).", "Our DFT code, r²SCAN single point with band energies (34 atoms, 75 k-points, bands at 4 k-points): 12 s on 16 vCPUs (AMD EPYC).", "Our DFT code, r²SCAN DFPT Γ-point phonons, permittivity and Born charges with their ground state (34 atoms, 24 k-points, further k-points of its own for the field's response): 1.7 min on 16 vCPUs (AMD EPYC).", "pydefect, finite-size charge corrections, 20 runs: 2 to 4 s each on 4 vCPUs, summing to 49 s.", "Its runs, timed or not, include those on the perfect crystal, and any on an element, but not those behind its hull of competing phases."]}}